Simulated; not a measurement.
{"formula": "KNaTeBr6", "space_group": "P312", "property": "effective masses", "method": {"name": "r²SCAN+rVV10 without spin–orbit coupling or phonons, as the bare bands' conductivity masses, averaged over each edge's carriers at 300 K", "program": "The DFT code and BoltzTraP2 26.3.1", "known_error": "We have no test on bands as narrow as its holes', whose masses depend strongly on the functional, and whose real carriers often hop as small polarons, while in our tests the electrons' masses of 12 semiconductors were 8% off HSE06's."}, "notes": ["A carrier's mass is the harmonic mean over directions.", "The distance to the next band is the least at one k-point, among the states within 0.1 eV of the edge.", "Spin–orbit coupling on its heavy atoms can change the masses markedly.", "Coordinates of k are in the reciprocal axes of the conventional cell.", "The remaining notes are on the crystal's structure and ground state.", "The gap of a halide in r²SCAN+rVV10 is typically 25 to 35% too narrow, by our tests.", "With spin–orbit coupling a gap in r²SCAN+rVV10 is usually too narrow, so it needn't be nearer the real one than the gap without."], "structure": {"cell": {"a": 7.296, "c": 6.808}, "sites": [["K", "1a", 0, 0, 0], ["Na", "1d", "1/3", "2/3", 0.5], ["Te", "1f", "2/3", "1/3", 0.5], ["Br", "6l", 0.3763, 0.0194, 0.7336]], "relaxed_in": "r²SCAN+rVV10", "starting_structure": "a calculated one from the Alexandria database"}, "values": {"electron_mass_mₑ": 1.6, "electron_masses_by_direction_mₑ": {"in the ab plane": 2.2, "along c": 1.0}, "electron_density_of_states_mass_mₑ": 3.2, "effective_density_of_conduction_states_at_300_K_per_cm3": 1.4e+20, "conduction_bottom_at": "near k = (0.33, 0.33, 0.22)", "distance_to_the_next_conduction_band_eV": 0.13, "hole_mass_mₑ": 5.3, "hole_masses_by_direction_mₑ": {"in the ab plane": 9.3, "along c": 2.8}, "hole_density_of_states_mass_mₑ": 6.8, "effective_density_of_valence_states_at_300_K_per_cm3": 4.5e+20, "valence_top_at": "A", "distance_to_the_next_valence_band_eV": 0.31}, "ground_state": {"method": "r²SCAN+rVV10", "program": "dft", "energy_above_hull_meV_per_atom": 42, "magnetic_order": "none"}, "run_times": {"this_property": ["r²SCAN+rVV10 single point with band energies, 2 runs (9 atoms, 4×4×4 k-mesh): 8 s (bands at 1 k-point) and 27 s (bands at 34 k-points) on 4 vCPUs (Intel Xeon).", "r²SCAN+rVV10 single point with band energies, 4 runs (9 atoms, 4×4×4 k-mesh): from 8 s (bands at 185 k-points) to 37 s (bands at 320 k-points) on 16 vCPUs (Intel Xeon), summing to 89 s.", "BoltzTraP2, band interpolation and Boltzmann transport (9 atoms, 6 bands, 449 irreducible k-points): 5 s on 4 vCPUs (Intel Xeon).", "Together these used 26 vCPU-minutes."]}}